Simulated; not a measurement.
{"formula": "BiScTe3", "space_group": "R3m", "property": "point defect", "of": {"defect": "Sc vacancy"}, "method": {"name": "HSE06 supercell at one k-point, with the atoms held where r²SCAN+rVV10 left them after a search in PBEsol, and corrected for its size", "program": "VASP 6.6.1, with our DFT code for the band gap and the permittivities, our DFT code for the step to the valence-band top, and pydefect 0.10.1 for the correction", "known_error": "This sort of defect wasn't checked systematically, but donors' levels deeper than 0.1 eV were 0.3 eV from measured ones on average, and anion vacancies' 0.5 eV. Any check of this hybrid's levels against measurement, here or in the notes, used r²SCAN's step from the supercell's highest filled level to the valence-band top. None was repeated with the hybrid's own step, which is used here. That step is calculated in our DFT code, and is taken to be the same in VASP."}, "notes": ["Charges from +3 to −3 were calculated, in a supercell of 50 atoms whose images lie 11.2 Å apart. There, at one mean-value k-point, away from Γ, VASP relaxed 30 defect structures with PBEsol, and then, with r²SCAN+rVV10, the best at each charge that the defect held. A relaxation stops, often at its first step in the second functional, once it is predicted to gain under 4 meV more in the first or 8 meV in the second, and that gain is counted. One that runs out of steps may have up to 50 meV left. The size correction (after Kumagai and Oba) uses a static permittivity of 17 to 43 by axis.", "At a charge of −1 or above, the vacancy's holes can bond the anions around it in many ways. So further starting structures brought those anions together, or moved one towards the empty site. The most promising new structures, if any, were also relaxed in r²SCAN+rVV10, and count where it finds them clearly lower. A still lower one isn't ruled out.", "The remaining notes are on the crystal's structure and ground state.", "Without spin–orbit coupling, the gap in r²SCAN+rVV10 of a compound of Pb, Bi or Po can be far wider than the real one, as it is in PbTe and Bi₂Te₃.", "With spin–orbit coupling a gap in r²SCAN+rVV10 is usually too narrow, so it needn't be nearer the real one than the gap without."], "caution": "Some of these results are doubtful; see the notes after them.", "structure": {"cell": {"a": 4.248, "c": 30.965}, "sites": [["Bi", "3a", 0, 0, 0], ["Sc", "3a", 0, 0, 0.2038], ["Te", "3a", 0, 0, 0.3895], ["Te", "3a", 0, 0, 0.5946], ["Te", "3a", 0, 0, 0.8221]], "relaxed_in": "r²SCAN+rVV10", "starting_structure": "a calculated one, made by putting other elements into a structure from the Materials Project or the Crystallography Open Database and relaxing it with the learned potential PET-OMat"}, "values": {"host_band_gap_eV": 1.29, "stable_charges": [1, -3], "further_charges_may_be_stable": true, "transition_levels": [{"charges": "+1/-3", "above_valence_band_eV": null, "below_conduction_band_eV": null}]}, "ground_state": {"method": "r²SCAN+rVV10", "program": "our DFT code", "energy_above_hull_meV_per_atom": 23, "magnetic_order": "none"}, "notes_on_the_results": {"notes": ["VASP then ran HSE06 on six of the defect's structures and on the perfect cell, with the atoms held. Those are the states that were stable in r²SCAN or might become so, and the hybrid hasn't tested any other charge. The valence-band top is the perfect cell's highest level, moved by HSE06's own step from its k-point to the true top, and the gap of 1.3 eV is HSE06's by our DFT code. Spin–orbit coupling is left out, and may narrow that gap by up to about 1 eV. The step from the perfect cell's highest filled level to the valence-band top is 0.48 eV, by two HSE06 runs in our DFT code on r²SCAN+rVV10's structures: the perfect supercell at its one k-point, and the crystal's own cell on a k-mesh. Having only one k-point shifts that level, usually downwards through the exact exchange, and counting the step from it cancels that error.", "A hybrid can put a charge's structures and spins in another order than r²SCAN+rVV10 does, and tends to favour bonds between anions. So any other one that r²SCAN+rVV10 had relaxed was to be repeated too, if by r²SCAN+rVV10's differences of energy it would come within 0.2 eV of being stable in HSE06, within 0.5 eV at a charge that HSE06 hadn't yet run, or within 0.8 eV where it has more such bonds than r²SCAN+rVV10's choice. That added one run, at a charge of 0, but that changes none of the stable states.", "As the Fermi level rises through the gap, the defect's charge goes from +1 to −3.", "At a charge of −3, its 6 nearest Te (at first 2.87 to 3.03 Å away) move about 0.05 Å outwards. At a charge of +1, one Te atom nearby moves 2.4 Å, into the empty site, and then has 4 Te at 2.83 to 3.29 Å.", "At a charge of +1 it has in effect become Te on Sc's site beside a vacancy of Te. No barrier to that change was calculated, so a plain vacancy may persist, with other levels. Only the nearest neighbours are listed, so longer bonds may be left out.", "The study in r²SCAN has these doubts, which the hybrid hasn't tested. With the Fermi level at the conduction-band bottom, Bi on Sc's site and a distant vacancy of Bi together cost 0.8 eV less, so there this vacancy may turn into such a pair.", "Separate calculations, on this crystal or similar ones, suggest that, at a charge of −3, the vacancy may have a lower structure than this search found, in which an atom of another element has left its own site for the empty one. So the values that this is estimated to change most aren't given, and others may be off by some tenths of an eV. The other values and notes are for the structures that were found, which may persist behind a barrier that wasn't calculated."]}, "run_times": {"this_property": ["Our DFT code, r²SCAN single point, 2 runs (5 atoms): 5 s (64 k-points) and 17 s (338 k-points) on 4 vCPUs (Intel Xeon).", "Our DFT code, r²SCAN single point with band energies, 5 runs (5 atoms): from 4 s (121 k-points, bands at 4 k-points) to 8 s (64 k-points, bands at 49 k-points) on 4 vCPUs, summing to 30 s.", "Our DFT code, HSE06 single point with band energies (5 atoms, 100 k-points, bands at 3 k-points): 93 s on 16 vCPUs (AMD EPYC).", "Our DFT code, r²SCAN DFPT Γ-point phonons, permittivity and Born charges with their ground state (5 atoms, 169 k-points, further k-points of its own for the field's response): 38 s on 16 vCPUs (AMD EPYC).", "pydefect, finite-size charge corrections, 43 runs: 2 to 3 s each on 4 vCPUs, summing to 1.8 min.", "Our DFT code, HSE06 single point of the perfect supercell for the step to the valence-band top (50 atoms, 1 k-point): 10 s on 16 vCPUs (Intel Xeon).", "Our DFT code, HSE06 single point with band edges for the step to the valence-band top (5 atoms, 147 k-points): 10 s on 16 vCPUs (Intel Xeon).", "Its runs, timed or not, include those on the perfect crystal, and the semilocal search for the defect's structures."]}}